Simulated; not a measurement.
{"formula": "V2Ni9Cu", "space_group": "P4/mmm", "property": "magnetocrystalline anisotropy and orbital moments", "method": {"name": "r²SCAN with spin–orbit coupling, in the projected form, by second variation, summed by tetrahedra", "program": "dft", "known_error": "On 20 ferromagnetic metals in our tests, given their measured structures and orders, it had the measured easy direction for 16 and the anisotropy constant within a factor of two for 10, but another order can reverse its sign. r²SCAN has no unique form for spins that can tilt. On 60 random magnets with small cells, in the DFT code but with smearing, older PAW data and coarser k-meshes, the spin–orbit part in its multicollinear form, which we trust less, differed from the projected form's by a median of 21%, and had the other sign for 6. In the projected form, second variation came within 10% of self-consistent runs for 56 of the 58 of those that had both."}, "notes": ["The anisotropy is for 0 K, and includes the dipolar energy. We haven't tested the orbital moments against measurements.", "An element's sites are numbered as they come in the structure."], "caution": "The crystal's structure or ground state is in some doubt; see the notes after the results.", "values": {"anisotropy_constant_MJ_per_m3": -0.096, "anisotropy_energy_meV_per_magnetic_atom": -0.077, "easy_plane_at_right_angles_to": "c", "direction_is_clear_of_the_k_point_error": true, "orbital_moments_μB": {"spins along c": {"V": -0.003, "Ni1": 0.032, "Ni4": 0.005, "Cu": 0.004}, "spins along a": {"V": -0.001, "Ni1": 0.044, "Ni4": 0.004, "Cu": 0.001}}}, "structure": {"cell": {"a": 3.513, "c": 10.486}, "sites": [["V", "2g", 0, 0, 0.326], ["Ni", "1c", 0.5, 0.5, 0], ["Ni", "2e", 0, 0.5, 0.5], ["Ni", "2h", 0.5, 0.5, 0.3355], ["Ni", "4i", 0, 0.5, 0.17], ["Cu", "1a", 0, 0, 0]], "relaxed_in": "r²SCAN", "starting_structure": "a calculated one from the Alexandria database"}, "ground_state": {"method": "r²SCAN", "program": "dft", "energy_above_hull_meV_per_atom": 10, "magnetic_order": "ferromagnetic"}, "notes_on_the_results": {"notes": ["Spin–orbit coupling is added to the collinear state by second variation. In r²SCAN the spin moments within atomic spheres are V −0.08, Ni1 0.36, Ni4 0.09, Cu 0.05 μB.", "The spins lie in the plane at right angles to c. Along c they cost 0.077 meV per magnetic atom more, so K = −0.096 MJ/m³, to within about 0.016 from the k-points and how they are summed.", "In meV per magnetic atom, the energy along a less that along c is made of −0.049 from spin–orbit coupling in second variation with smearing, −0.026 from removing the smearing and −0.001 from the dipolar fields between the atoms (without a sample's shape). Half the change in each element's spin–orbit energy is V +0.003, Ni −0.064, Cu +0.013. That splits what two elements cause together equally between them, and would add up to the first part if second order were exact. The shares leave out what removing the smearing adds, so they are at best a rough guide to which element causes the anisotropy.", "Orbital moments are means over a site's atoms, projected on orthogonalised (Löwdin) atomic orbitals, in second variation, and positive where parallel to the atom's spin.", "The dipolar part is summed over the spin density of the run without spin–orbit coupling. It leaves out each atom's field on itself, taking an atom to be all the points that lie nearest to it.", "In its projected form, r²SCAN sees the spin density only along the direction that is being tested, so a tilt of the spins away from that direction has no exchange field.", "The finest k-mesh has 2,304 points. The directions' energies are summed on it by tetrahedra, which have no smearing but converge more slowly with the k-mesh. The density, the spin and orbital moments and the elements' shares have a Gaussian smearing of 0.1 eV. The PAW data and the cutoff, of 528 eV, are the defaults of the DFT code.", "The remaining notes are on the crystal's structure and ground state.", "DFT often gives a metal weak moments that the real one lacks, so this one's may not be real."]}, "run_times": {"this_property": ["r²SCAN single point (12 atoms, 288 k-points, spin-polarised): 40 s on 4 vCPUs (Intel Xeon).", "NumPy and SciPy, dipolar sum over the spin density: 8 s on 4 vCPUs (Intel Xeon).", "r²SCAN single point with force-theorem magnetic anisotropy, continued from the converged state (12 atoms, 288 k-points, 2,304-point k-mesh for the non-self-consistent bands, spin-polarised): 5.5 min on 4 vCPUs (Intel Xeon).", "Together these used 25 vCPU-minutes."]}}